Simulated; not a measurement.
{"material": "amorphous SiO₂/largely crystalline HfO₂ with an oxide layer of 50% Al and 50% La", "family": "dipole layers between amorphous silica and largely crystalline hafnia", "design": {"dopant": "Al", "codopant": "La", "share": 50}, "added_cations_1e14_per_cm2": {"Al": 3.63, "La": 3.63}, "method": "Learned potentials made this structure. NEP89 quenched the two films, and PET-MAD relaxed them, and then, with every mass set to 25 u, melted the middle of the stack at 5000 K, held it at 3200 K for 4.5 ps, cooled it to 1400 K in 9 ps and then to 100 K, and relaxed it. r²SCAN at 500 eV (PAW, Γ point, dipole correction) then relaxed it for up to 12 steps, towards 0.12 eV/Å. Atoms tagged 0 stayed where the potentials put them, and those tagged 2 moved as one body. The undoped stacks' and crystalline oxides' values were calculated beforehand in the DFT code, with the same PAW files. A threshold shift is the vacuum step of a blank, which is the same stack with a layer of HfO₂, less this stack's.", "check_against_measurements": "This method missed its check: for six elements, differences between mean shifts were 0.32 V off, where 0.25 was allowed and predicting no change gives 0.44. That supports a large change's direction, and not its size. The other quantities are unchecked. Measured with Al alone, in other stacks: +40 mV for each 10¹⁴/cm² (Suarez-Segovia et al., IEEE Electron Device Letters), and +0.12 V for 0.56 nm of its oxide (Zheng et al., IEEE Transactions on Electron Devices, 2022).", "limits": "There is no silicon channel, gate metal or fixed charge, and the layer was put at the interface by hand. The potentials have no explicit long-range electrostatics. PET-MAD's energies favour large dipoles more than r²SCAN's do, so it probably exaggerates differences between layers. The slab's free faces can set its gap. The melt's height is fixed by an assumed volume for each oxide, which the added thickness mostly repeats.", "note": "This is one small glass. Its step scatters from glass to glass by 0.6 to 1.2 V, depending on the layer, so only the mean of many is a prediction. A state's shares are as the DFT code divides it among the atoms, and another division would give other shares.", "zero_of_the_shifts": "The blank only adds HfO₂ to HfO₂, which should shift nothing, yet its vacuum step lies 0.26 ± 0.05 V from that of the stack with no layer, for an unknown cause. So the zero of these shifts is unsure by about that much, and those from the blank were mostly more negative than the measured ones.", "threshold_shift_of_all_cells_V": {"mean": -0.405, "standard_error": 0.08, "cells": 128, "mean_from_the_stack_with_no_layer": -0.14}, "r2SCAN": {"vacuum_step_hafnia_less_silica_eV": -0.61, "slab_gap_eV": 4.509, "highest_filled_state_shares": {"Si": 0.0, "O": 0.95, "Hf": 0.04, "Al": 0.0, "La": 0.0}, "lowest_empty_state_shares": {"Si": 0.01, "O": 0.36, "Hf": 0.44, "Al": 0.0, "La": 0.18}, "threshold_shift_V": -0.631, "largest_force_left_eV_per_angstrom": 0.108, "dopants": {"Al": {"effective_coordination_number": 4.26, "oxygen_bond_angstrom": 1.795, "share_of_its_oxygens_on_Si": 0.44, "share_of_its_oxygens_on_Hf": 0.44}, "La": {"effective_coordination_number": 4.79, "oxygen_bond_angstrom": 2.415, "share_of_its_oxygens_on_Si": 0.56, "share_of_its_oxygens_on_Hf": 0.39}}, "Si_O_Si_bridges": 42, "oxygens_on_one_Si": 12, "O_O_bonds": 0}, "structure_from_the_learned_potentials": {"cell_angstrom": [10.5, 10.5, 29.0], "elements": "Si Si O O O O Si Si O Si Si Si O O Si O O O O O Si Si Si O Si Si O O Si Si O Si O O O O O Si Si O O O O O O O O O O O Si O Si O O O Si O O O Si O O O O O O O O Si Si O O O O O Hf Hf Hf O O O Hf O O O O O Hf O Hf O Hf O O O O Hf O O Hf O Hf Hf Hf O O Hf Hf O Hf O O O O O Hf O O O O O Hf Hf Hf O Hf O Hf O O O O O O Hf O O O O O Hf O Hf Al Al O O O La O La O O O O Al O La O Al O La O", "tags": "11101110100010000010101010011111000100001110011001001010010111100110010111211111121212222121212112221222111211222212111221212112221111222222112111111111111111111111", "positions_angstrom": [[1.642, 10.267, 12.59], [8.153, 1.022, 9.233], [1.975, 5.664, 9.582], [2.651, 1.291, 7.253], [1.956, 9.11, 13.716], [3.439, 7.705, 17.988], [4.58, 6.964, 11.295], [8.625, 1.405, 6.143], [8.881, 6.721, 12.077], [2.862, 2.906, 7.183], [1.826, 6.92, 8.536], [10.411, 3.842, 6.094], [3.627, 6.78, 12.54], [6.499, 3.457, 7.416], [7.624, 4.631, 7.461], [4.256, 3.054, 6.262], [7.015, 5.874, 6.637], [8.949, 10.359, 5.721], [8.02, 9.235, 12.108], [7.37, 8.236, 5.595], [9.045, 0.052, 11.94], [3.783, 0.12, 7.29], [3.277, 4.718, 9.838], [3.461, 9.398, 6.259], [7.74, 7.735, 11.606], [7.291, 8.768, 8.801], [8.755, 1.414, 7.786], [8.81, 4.231, 11.329], [9.084, 5.175, 12.641], [7.578, 3.904, 10.323], [0.058, 10.104, 12.327], [4.8, 3.603, 12.097], [2.096, 7.242, 5.39], [6.136, 8.044, 7.911], [7.091, 1.838, 5.657], [6.24, 6.955, 11.995], [9.135, 4.276, 7.006], [0.604, 6.722, 5.877], [6.324, 7.329, 6.447], [3.176, 3.6, 8.642], [1.684, 9.814, 16.289], [2.08, 1.198, 13.263], [7.552, 2.381, 9.822], [7.843, 4.937, 9.024], [9.776, 2.42, 5.511], [7.58, 7.813, 10.03], [1.802, 8.277, 9.446], [1.421, 3.504, 6.676], [3.222, 7.095, 7.713], [4.974, 4.673, 13.314], [3.409, 7.758, 6.235], [8.639, 8.682, 7.842], [7.209, 7.473, 15.51], [4.869, 7.239, 5.726], [4.361, 8.385, 10.578], [10.0, 7.893, 5.612], [8.78, 8.806, 6.193], [2.465, 10.087, 11.194], [7.026, 10.352, 9.049], [6.159, 3.894, 11.203], [3.429, 1.727, 14.077], [3.456, 3.82, 11.191], [4.516, 2.243, 12.936], [5.224, 0.85, 7.066], [3.758, 9.966, 8.751], [3.098, 2.773, 15.299], [4.497, 5.822, 10.112], [0.204, 5.249, 5.257], [0.657, 6.54, 7.494], [3.066, 9.192, 9.987], [5.748, 2.313, 6.544], [9.169, 0.448, 10.358], [9.785, 10.273, 15.345], [6.04, 2.483, 19.997], [7.878, 2.5, 23.738], [3.724, 2.314, 18.83], [7.499, 6.027, 18.44], [4.697, 4.126, 19.413], [4.671, 7.59, 19.726], [3.648, 9.488, 19.94], [4.22, 10.154, 17.628], [2.628, 6.005, 23.732], [10.059, 7.769, 19.652], [10.32, 2.503, 23.681], [0.866, 2.562, 20.142], [7.88, 5.999, 23.733], [2.621, 9.504, 23.735], [10.273, 7.756, 21.724], [9.024, 7.752, 23.311], [0.875, 7.872, 18.082], [6.438, 9.5, 22.211], [8.907, 2.411, 19.574], [9.025, 0.749, 23.313], [0.934, 6.003, 19.948], [7.551, 4.247, 21.921], [8.39, 8.029, 14.584], [8.953, 9.577, 20.022], [3.772, 0.751, 23.311], [5.024, 0.75, 21.726], [7.553, 0.748, 21.925], [2.32, 2.815, 17.263], [5.024, 7.749, 21.724], [3.772, 7.753, 23.308], [3.774, 4.252, 23.312], [10.292, 0.827, 19.629], [6.573, 0.767, 18.094], [0.948, 4.232, 17.973], [1.188, 6.005, 22.205], [7.655, 9.537, 18.544], [3.586, 5.858, 19.725], [6.438, 5.999, 22.21], [7.552, 7.751, 21.923], [5.024, 4.25, 21.728], [10.275, 0.751, 21.725], [0.97, 9.526, 20.039], [10.321, 6.004, 23.678], [2.09, 6.043, 18.139], [0.56, 2.29, 16.198], [9.329, 0.304, 17.83], [2.302, 7.755, 21.917], [2.303, 0.754, 21.919], [6.234, 9.528, 20.041], [6.437, 2.497, 22.211], [7.449, 2.646, 18.192], [1.185, 9.505, 22.206], [7.948, 2.445, 16.225], [4.926, 0.635, 19.443], [10.316, 9.505, 23.68], [1.188, 2.503, 22.208], [2.627, 2.504, 23.737], [8.767, 4.365, 17.993], [5.98, 7.735, 18.172], [6.21, 4.295, 18.114], [6.147, 6.023, 20.069], [5.063, 9.5, 23.678], [9.025, 4.248, 23.308], [5.069, 2.5, 23.685], [5.07, 6.004, 23.684], [7.873, 9.5, 23.743], [2.303, 4.253, 21.921], [6.597, 8.899, 16.178], [10.139, 4.204, 19.6], [10.274, 4.249, 21.722], [2.279, 9.454, 18.382], [0.241, 0.587, 16.603], [2.994, 9.604, 15.086], [4.087, 0.393, 14.707], [10.352, 5.024, 13.588], [3.929, 8.217, 15.526], [9.574, 4.085, 15.717], [1.37, 0.883, 18.163], [7.689, 0.439, 14.978], [8.936, 5.992, 19.879], [7.82, 4.887, 13.644], [1.551, 6.227, 16.073], [8.43, 1.11, 12.955], [4.902, 8.621, 16.95], [7.795, 6.24, 16.396], [0.075, 8.097, 15.294], [3.447, 4.545, 17.543], [6.344, 5.721, 13.416], [8.641, 7.826, 18.161], [3.424, 6.058, 14.711], [5.943, 6.749, 14.742]]}, "structure_after_r2SCAN": {"cell_angstrom": [10.5, 10.5, 29.0], "elements": "Si Si O O O O Si Si O Si Si Si O O Si O O O O O Si Si Si O Si Si O O Si Si O Si O O O O O Si Si O O O O O O O O O O O Si O Si O O O Si O O O Si O O O O O O O O Si Si O O O O O Hf Hf Hf O O O Hf O O O O O Hf O Hf O Hf O O O O Hf O O Hf O Hf Hf Hf O O Hf Hf O Hf O O O O O Hf O O O O O Hf Hf Hf O Hf O Hf O O O O O O Hf O O O O O Hf O Hf Al Al O O O La O La O O O O Al O La O Al O La O", "tags": "11101110100010000010101010011111000100001110011001001010010111100110010111211111121212222121212112221222111211222212111221212112221111222222112111111111111111111111", "positions_angstrom": [[1.615, 10.316, 12.492], [8.146, 1.025, 9.222], [1.98, 5.667, 9.58], [2.651, 1.291, 7.253], [1.972, 9.115, 13.543], [3.389, 7.705, 17.804], [4.575, 6.948, 11.28], [8.625, 1.405, 6.143], [8.906, 6.707, 11.94], [2.862, 2.906, 7.183], [1.826, 6.92, 8.536], [10.411, 3.842, 6.094], [3.644, 6.647, 12.515], [6.499, 3.457, 7.416], [7.624, 4.631, 7.461], [4.256, 3.054, 6.262], [7.015, 5.874, 6.637], [8.949, 10.359, 5.721], [8.02, 9.252, 12.014], [7.37, 8.236, 5.595], [9.022, 0.076, 11.878], [3.783, 0.12, 7.29], [3.294, 4.737, 9.82], [3.461, 9.398, 6.259], [7.735, 7.733, 11.579], [7.291, 8.768, 8.801], [8.755, 1.414, 7.786], [8.855, 4.188, 11.275], [9.114, 5.186, 12.543], [7.593, 3.893, 10.302], [0.026, 10.145, 12.297], [4.826, 3.577, 12.051], [2.096, 7.242, 5.39], [6.136, 8.044, 7.911], [7.091, 1.838, 5.657], [6.238, 6.946, 11.97], [9.135, 4.276, 7.006], [0.604, 6.722, 5.877], [6.324, 7.329, 6.447], [3.176, 3.6, 8.642], [1.661, 9.798, 16.093], [2.065, 1.232, 13.176], [7.52, 2.373, 9.801], [7.843, 4.937, 9.024], [9.776, 2.42, 5.511], [7.539, 7.79, 10.006], [1.783, 8.282, 9.427], [1.421, 3.504, 6.676], [3.222, 7.095, 7.713], [5.025, 4.569, 13.32], [3.409, 7.758, 6.235], [8.639, 8.682, 7.842], [7.222, 7.467, 15.352], [4.869, 7.239, 5.726], [4.3, 8.392, 10.629], [10.0, 7.893, 5.612], [8.78, 8.806, 6.193], [2.404, 10.178, 11.081], [7.026, 10.352, 9.049], [6.177, 3.929, 11.171], [3.451, 1.707, 13.954], [3.474, 3.849, 11.175], [4.546, 2.169, 12.799], [5.224, 0.85, 7.066], [3.758, 9.966, 8.751], [3.142, 2.773, 15.155], [4.514, 5.845, 10.052], [0.204, 5.249, 5.257], [0.657, 6.54, 7.494], [3.041, 9.2, 9.97], [5.748, 2.313, 6.544], [9.201, 0.467, 10.303], [9.741, 10.247, 15.166], [6.0, 2.514, 19.785], [7.832, 2.517, 23.533], [3.694, 2.334, 18.626], [7.469, 6.048, 18.269], [4.666, 4.155, 19.211], [4.63, 7.602, 19.524], [3.605, 9.509, 19.74], [4.209, 10.144, 17.43], [2.583, 6.022, 23.526], [10.017, 7.794, 19.461], [10.274, 2.52, 23.476], [0.836, 2.58, 19.928], [7.834, 6.016, 23.528], [2.576, 9.521, 23.53], [10.228, 7.773, 21.519], [8.979, 7.769, 23.105], [0.834, 7.875, 17.898], [6.392, 9.517, 22.005], [8.873, 2.406, 19.366], [8.98, 0.766, 23.108], [0.886, 6.009, 19.757], [7.505, 4.264, 21.716], [8.343, 7.966, 14.33], [8.921, 9.62, 19.851], [3.726, 0.768, 23.106], [4.978, 0.767, 21.521], [7.507, 0.765, 21.72], [2.282, 2.814, 17.094], [4.979, 7.766, 21.519], [3.726, 7.77, 23.103], [3.729, 4.269, 23.107], [10.27, 0.844, 19.426], [6.549, 0.794, 17.882], [0.889, 4.24, 17.771], [1.143, 6.022, 22.0], [7.649, 9.585, 18.371], [3.535, 5.868, 19.532], [6.392, 6.016, 22.004], [7.506, 7.768, 21.718], [4.978, 4.268, 21.522], [10.23, 0.768, 21.52], [0.935, 9.538, 19.835], [10.275, 6.021, 23.473], [2.027, 6.058, 17.971], [0.56, 2.27, 15.995], [9.325, 0.303, 17.631], [2.256, 7.773, 21.711], [2.258, 0.772, 21.714], [6.192, 9.534, 19.826], [6.392, 2.514, 22.006], [7.4, 2.686, 18.008], [1.14, 9.522, 22.0], [7.928, 2.486, 16.055], [4.892, 0.642, 19.226], [10.27, 9.522, 23.475], [1.143, 2.521, 22.002], [2.581, 2.521, 23.531], [8.71, 4.378, 17.84], [5.926, 7.69, 17.956], [6.154, 4.333, 17.889], [6.092, 6.025, 19.872], [5.017, 9.517, 23.473], [8.98, 4.266, 23.103], [5.023, 2.517, 23.479], [5.025, 6.021, 23.479], [7.828, 9.518, 23.538], [2.257, 4.27, 21.716], [6.619, 8.901, 16.004], [10.092, 4.21, 19.412], [10.229, 4.267, 21.517], [2.243, 9.451, 18.186], [0.226, 0.566, 16.399], [2.995, 9.57, 14.924], [4.092, 0.36, 14.562], [10.39, 5.088, 13.485], [3.923, 8.188, 15.357], [9.613, 4.126, 15.592], [1.358, 0.888, 17.963], [7.614, 0.494, 14.875], [8.891, 6.014, 19.704], [7.857, 4.897, 13.55], [1.481, 6.222, 15.89], [8.346, 1.144, 12.837], [4.898, 8.618, 16.756], [7.889, 6.279, 16.242], [0.064, 8.088, 14.999], [3.392, 4.577, 17.324], [6.347, 5.675, 13.36], [8.584, 7.862, 18.017], [3.443, 5.923, 14.715], [5.94, 6.686, 14.692]]}, "run_times": ["melt and quench of 2 cells with the learned potential PET-MAD, 64 runs (164 atoms): 2,289 to 4,539 s each on 4 vCPUs (AMD EPYC, Intel Xeon).", "r²SCAN relaxation, 128 runs (164 atoms): 127 to 995 s each on 16 vCPUs (AMD EPYC, Intel Xeon).", "HSE06 single point, 4 runs (164 atoms): 463 to 758 s each on 16 vCPUs (AMD EPYC)."]}